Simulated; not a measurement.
{"formula": "Na5FeO4", "space_group": "Pbca", "property": "magnetic ground state among collinear orders", "method": {"name": "r²SCAN+U (U = 2.5 eV on Fe)", "program": "dft", "known_error": "On oxides and halides with a U in our tests, it told rightly whether a magnet has a net moment or is an antiferromagnet in 158 of 184, missed measured ordered moments by 0.3 μB on average, and gave an order to 10 of 11 that really have none. Its competing phases and elements may have used any of our builds. Put on one zero, their energies agreed within 0.13 meV per atom in nine of ten, but about one magnetic run in fifty ended in another state."}, "notes": ["The moments are spins alone, and a site's is that within a sphere whose radius is about 0.4 of its atom's shortest bond.", "A label such as O1 counts that element's sites, in the structure's order.", "In our tests on oxides, the gap in r²SCAN with a U missed measured ones by 0.5 eV on average, and was about as often too wide as too narrow."], "caution": "Some of these results are doubtful; see the notes after them.", "values": {"magnetic_order": "antiferromagnetic", "kind_of_order_is_decided_in_this_method": false, "net_moment_μB_per_formula_unit": 0.0, "site_moments_μB": {"Fe": [3.68, -3.68], "O1": [0.19, -0.19], "O2": [0.18, -0.18], "O3": [0.17, -0.17], "O4": [0.18, -0.18]}, "list_of_orders": [{"order": "the ground state's order (spins opposed in all of the Fe–Fe pairs at 4.95 Å and all at 5.25 Å)", "energy_meV_per_magnetic_atom": -2.2}, {"order": "spins opposed in none of the Fe–Fe pairs at 4.95 Å and all at 5.25 Å", "energy_meV_per_magnetic_atom": -2.1}, {"order": "spins opposed in all of the Fe–Fe pairs at 4.95 Å and none at 5.25 Å", "energy_meV_per_magnetic_atom": -1.8}, {"order": "spins opposed in 3/4 of the Fe–Fe pairs at 4.95 Å and 3/4 at 5.25 Å", "energy_meV_per_magnetic_atom": -1.8}, {"order": "parallel spins", "energy_meV_per_magnetic_atom": 0}]}, "structure": {"cell": {"a": 5.934, "b": 17.949, "c": 10.314}, "sites": [["Na", "8c", 0.0696, 0.1395, 0.2009], ["Na", "8c", 0.079, 0.0653, 0.939], ["Na", "8c", 0.0915, 0.5015, 0.163], ["Na", "8c", 0.1089, 0.6709, 0.8282], ["Na", "8c", 0.1094, 0.7485, 0.5823], ["Fe", "8c", 0.1703, 0.1236, 0.46], ["O", "8c", 0.1455, 0.6211, 0.0505], ["O", "8c", 0.1981, 0.5446, 0.3675], ["O", "8c", 0.2408, 0.6251, 0.6373], ["O", "8c", 0.2377, 0.7124, 0.3733]], "relaxed_in": "r²SCAN+U (U = 2.5 eV on Fe)", "starting_structure": "a measured one from the Crystallography Open Database"}, "ground_state": {"method": "r²SCAN+U", "program": "dft", "energy_above_hull_meV_per_atom": 2}, "notes_on_the_results": {"notes": ["By their coarse meshes of k-points, the list's energies can be several meV off.", "The magnetic order is undecided, since the lowest states are too close to rank with confidence. One of them has a net moment of 1.2 μB per formula unit, and the values are for another. Spins are opposed in all of the Fe–Fe pairs at 4.95 Å and in all at 5.25 Å.", "This is the lowest state found from 31 collinear starts. The list's distances and energies, per Fe, are from rougher runs with fewer k-points, on the structure relaxed from parallel spins. With the full k-points, and relaxed only where that promised a gain, this state lies 2.2 meV per Fe below parallel spins. Relaxing this order promised next to no gain, so its structure is the one to which the parallel start relaxed. The list leaves out further states, from −1.7 up."]}}